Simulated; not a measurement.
{"formula": "Y2Ge3", "space_group": "Immm", "property": "phonon spectrum", "method": {"name": "harmonic phonons by finite displacements in r²SCAN", "program": "Our DFT code for the forces and phonopy 4.13 for the interpolation, with our own scripts for the force constants and sums", "known_error": "In our tests of r²SCAN, 11 of 136 crystals with a measured structure had an imaginary mode, and in 7 crystals whose lowest mode was at 20i to 73i cm⁻¹, VASP's lay within 9 cm⁻¹ of it."}, "notes": ["The force constants are from frozen waves at 10 distinct wavevectors, on a superlattice that is at least 12 Å across.", "The electrons are smeared by 0.15 eV, which weakens any anomaly that comes from the Fermi surface.", "The zone's boundary is listed only where a wave doubles the cell.", "In a metal an imaginary mode can depend on the functional: in our test on a compound without moments, one of about 70i cm⁻¹ in r²SCAN was a real 75 in PBEsol.", "The k-points can move a metal's low modes far: in our tests a denser mesh raised one by half in one metal, and made a large imaginary one real in another.", "The dispersion's lines are in the reciprocal axes of the conventional cell, and run from Γ up to the wave that doubles the primitive cell. A point with * is interpolated, which is least sure for the lowest branches, and can make a real mode imaginary.", "A negative frequency is an imaginary one.", "Wavevectors q are in the reciprocal axes of the conventional cell."], "caution": "Some of these results are doubtful; see the notes after them.", "values": {"has_imaginary_modes": true, "most_imaginary_frequency_cm-1": -37, "most_imaginary_at": "q = (1/2, 1/2, 0)", "highest_frequency_cm-1": 235, "optical_frequencies_at_gamma_cm-1": [75, 113, 128, 135, 140, 143, 149, 151, 163, 181, 221, 235], "frequencies_at_zone_boundary_cm-1": {"q = (1/2, 1/2, 0)": [-37, 90, 100, 105, 117, 119, 128, 139, 150, 155, 173, 178, 194, 200, 206], "q = (1/2, 0, 1/2)": [-22, 104, 107, 111, 115, 128, 134, 145, 154, 166, 167, 169, 180, 206, 222], "q = (0, 0, 1)": [52, 90, 103, 103, 108, 114, 125, 126, 157, 161, 167, 171, 172, 184, 224], "q = (0, 1/2, 1/2)": [69, 78, 82, 96, 107, 120, 130, 137, 152, 154, 161, 173, 193, 194, 210]}, "dispersion_cm-1": {"(ζ, 0, 0)": {"ζ = 0": [0, 0, 0, 75, 113, 128, 135, 140, 143, 149, 151, 163, 181, 221, 235], "ζ = 1/4*": [43, 67, 68, 90, 117, 121, 124, 131, 148, 159, 163, 178, 179, 213, 229], "ζ = 1/2*": [-18, 95, 109, 110, 121, 129, 142, 150, 156, 158, 160, 166, 185, 200, 224], "ζ = 7/12*": [-19, 102, 107, 108, 120, 141, 143, 146, 152, 161, 163, 167, 186, 197, 221], "ζ = 3/4*": [29, 106, 107, 109, 112, 126, 131, 137, 159, 159, 164, 174, 186, 188, 219], "ζ = 1": [52, 90, 103, 103, 108, 114, 125, 126, 157, 161, 167, 171, 172, 184, 224]}, "(0, ζ, 0)": {"ζ = 0": [0, 0, 0, 75, 113, 128, 135, 140, 143, 149, 151, 163, 181, 221, 235], "ζ = 1/4*": [36, 38, 55, 82, 113, 122, 134, 138, 149, 154, 154, 166, 181, 217, 225], "ζ = 1/2*": [66, 72, 83, 106, 111, 112, 133, 134, 143, 151, 174, 176, 178, 205, 208], "ζ = 3/4*": [69, 86, 93, 103, 111, 118, 128, 138, 143, 147, 170, 178, 183, 186, 215], "ζ = 1": [52, 90, 103, 103, 108, 114, 125, 126, 157, 161, 167, 171, 172, 184, 224]}, "(0, 0, ζ)": {"ζ = 0": [0, 0, 0, 75, 113, 128, 135, 140, 143, 149, 151, 163, 181, 221, 235], "ζ = 1/4*": [24, 32, 51, 75, 115, 127, 128, 133, 135, 157, 159, 162, 181, 217, 233], "ζ = 1/2*": [43, 63, 80, 99, 112, 118, 121, 128, 138, 149, 164, 174, 180, 206, 228], "ζ = 3/4*": [50, 87, 94, 101, 110, 117, 126, 136, 139, 148, 164, 174, 182, 192, 225], "ζ = 1": [52, 90, 103, 103, 108, 114, 125, 126, 157, 161, 167, 171, 172, 184, 224]}}, "density_of_states": {"bin_width_cm-1": 20, "percent_of_modes": [0, 2, 3, 5, 8, 17, 15, 16, 12, 10, 8, 2], "percent_imaginary": 1.7}, "mean_frequency_cm-1": null, "zero_point_energy_meV_per_atom": null, "vibrational_entropy_J_per_K_mol_atoms": null, "isochoric_heat_capacity_J_per_K_mol_atoms": null}, "structure": {"cell": {"a": 4.062, "b": 6.418, "c": 8.362}, "sites": [["Y", "4i", 0, 0, 0.2732], ["Ge", "2b", 0, 0.5, 0.5], ["Ge", "4g", 0, 0.3022, 0]], "relaxed_in": "r²SCAN", "starting_structure": "a calculated one from the Alexandria database"}, "ground_state": {"method": "r²SCAN", "program": "our DFT code", "energy_above_hull_meV_per_atom": 25, "magnetic_order": "none"}, "notes_on_the_results": {"notes": ["The imaginary modes weren't calculated again with more k-points, although too few can make one where the bands are steep.", "There are imaginary modes at 2 of the 10 wavevectors that were calculated. The lowest calculated mode is 37i cm⁻¹ at q = (1/2, 1/2, 0). It has 99% of its kinetic energy on Ge, and moves the atoms mostly along b. Ge moves furthest. So the crystal, as calculated, would distort at 0 K, unless zero-point motion prevents it. Heat can make such a structure stable, which harmonic phonons can't show.", "The sums over the modes don't count as values, since they need every mode to be real. With every imaginary mode, which is 1.7% of all, taken as a real one of the same size, the sums over the zone give a mean frequency of 138 cm⁻¹, a zero-point energy of 25.6 meV per atom, and at 298 K an entropy of 37.9 and a heat capacity of 24.0 J/(K·mol of atoms).", "The remaining notes are on the crystal's structure and ground state.", "The crystal lies 25 meV per atom above another structure of this formula, one from our own calculations in space group Fmmm."]}, "run_times": {"this_property": ["Our DFT code, r²SCAN single point (5 atoms, 768 k-points): 35 s on 4 vCPUs (Intel Xeon).", "Our DFT code, r²SCAN single point, 48 runs: from 7 s (5 atoms, 768 k-points) to 3.6 min (30 atoms, 128 k-points) on 16 vCPUs, summing to 38 min.", "phonopy, phonon spectrum and thermal properties from given force constants (5 atoms): 2 s on 4 vCPUs (Intel Xeon).", "phonopy, phonon density of states from given force constants (5 atoms): 1 s on 4 vCPUs (Intel Xeon).", "phonopy, phonon dispersion from given force constants (5 atoms): 1 s on 4 vCPUs (Intel Xeon).", "Together these used 10 vCPU-hours."]}}